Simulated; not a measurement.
{"formula": "Rh4AgGa5", "space_group": "P4/mmm", "property": "electric field gradients and quadrupole couplings", "method": {"name": "r²SCAN", "program": "dft", "known_error": "In our tests on 74 crystals, 83 quadrupole couplings of various elements lay typically 10% from the measured ones, and within 25% four times in five, though small ones can be far off."}, "notes": ["The gradients are for atoms at rest. Vzz is the tensor's principal value of largest size. A coupling is the size of eQVzz/h, for the isotope's tabulated quadrupole moment Q (Stone, IAEA, INDC(NDS)-0833, 2021). A site's number counts its element's sites in the structure's order."], "caution": "Some of these results are doubtful; see the notes after them.", "values": {"sites": {"Rh1": {"Vzz_1e21_V_per_m2": 0.87, "asymmetry": 0.0}, "Rh2": {"Vzz_1e21_V_per_m2": 0.14, "asymmetry": 0.0}, "Ag": {"Vzz_1e21_V_per_m2": 4.04, "asymmetry": 0.0}, "Ga1": {"Vzz_1e21_V_per_m2": -0.16, "asymmetry": 0.0, "Vzz_axis": "along c", "isotope": "69Ga", "quadrupole_coupling_size_MHz": 0.677, "highest_NQR_line_MHz": 0.338}, "Ga2": {"Vzz_1e21_V_per_m2": 0.51, "asymmetry": 0.0, "Vzz_axis": "along c", "isotope": "69Ga", "quadrupole_coupling_size_MHz": 2.11, "highest_NQR_line_MHz": 1.05}, "Ga3": {"Vzz_1e21_V_per_m2": -0.19, "asymmetry": 0.0, "Vzz_axis": "along c", "isotope": "69Ga", "quadrupole_coupling_size_MHz": 0.78, "highest_NQR_line_MHz": 0.39}}}, "structure": {"cell": {"a": 2.997, "c": 15.825}, "sites": [["Rh", "2g", 0, 0, 0.213], ["Rh", "2g", 0, 0, 0.405], ["Ag", "1a", 0, 0, 0], ["Ga", "1d", 0.5, 0.5, 0.5], ["Ga", "2h", 0.5, 0.5, 0.1181], ["Ga", "2h", 0.5, 0.5, 0.3087]], "relaxed_in": "r²SCAN", "starting_structure": "a calculated one from the Alexandria database"}, "ground_state": {"method": "r²SCAN", "program": "dft", "energy_above_hull_meV_per_atom": 76, "magnetic_order": "none"}, "notes_on_the_results": {"notes": ["At Ga1, a coarser mesh of k-points changes the gradient by 8%.", "At Ga3, a coarser mesh of k-points changes the gradient by 6%.", "By Löwdin's projections, Ga1's p orbital along the axis of Vzz holds 0.72 electrons, and the two across it 0.72 each on average; Ga2's p orbital along the axis of Vzz holds 0.79 electrons, and the two across it 0.74 each on average; Ga3's p orbital along the axis of Vzz holds 0.71 electrons, and the two across it 0.71 each on average. These counts move charge from anions to cations, so they compare only between sites with like neighbours, and to about 0.03 electron. In our tests an imbalance of under 0.2 electron followed the gradient poorly.", "At Rh1, Rh2 and Ag, a coarser mesh of k-points may change the gradient by up to a quarter, or by 0.04 × 10²¹ V/m² where it is small."]}, "run_times": {"this_property": ["r²SCAN single point with electric field gradients (10 atoms, 2,888 k-points): 21 s on 16 vCPUs (AMD EPYC).", "r²SCAN single point with electric field gradients (10 atoms, 1,350 k-points): 33 s on 4 vCPUs (AMD EPYC).", "r²SCAN single point (10 atoms, 676 k-points): 28 s on 4 vCPUs (AMD EPYC).", "Together these used 9.7 vCPU-minutes."]}}